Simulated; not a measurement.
{"formula": "Al2O3", "space_group": "C2/m", "property": "point defect", "of": {"defect": "Cl on O's site", "site": ["O", "4i", 0.1606, 0, 0.6089]}, "method": {"name": "r²SCAN supercell at one k-point, searched from several starting structures in PBEsol, corrected for its size, and set against HSE06's band edges, with the energies of the states that are stable or nearly so from a larger supercell of 190 atoms", "program": "VASP 6.6.1, with our DFT code for the band edges and the permittivity, and pydefect 0.10.1 for the correction", "known_error": "Twenty donors' levels were 0.15 eV from measured ones on average, but the seven deeper than 0.1 eV were 0.4 off and the worst 1.4; formation energies were 0.5 eV off for Schottky and Frenkel pairs, nearly all in halides, and a like calculation of neutral oxygen vacancies was 0.8 eV off; those tests had no larger supercell."}, "notes": ["Only the nearest neighbours are listed, so longer bonds may be left out. An element's sites are numbered in the order in which the structure lists them. HSE06 often makes so wide a gap too narrow, by a few tenths of an eV or, in the widest, by over 2 eV, so levels may lie further from one edge or both than is given, and one just inside the true gap may be missed. The edges' error also passes into the formation energies of charged states, and of those with a shallow or localised carrier.", "The remaining notes are on the crystal's structure and ground state.", "A real form can lie above another if it is made at high pressure or temperature. DFT can also misrank two forms, as r²SCAN puts rutile above anatase, and hcp Co above bcc.", "The gap in r²SCAN is typically 20 to 30% too narrow, by our tests."], "caution": "Some of these results are doubtful; see the notes after them.", "values": {"host_band_gap_eV": 6.56, "stable_charges": [1, 0], "further_charges_may_be_stable": true, "transition_levels": [{"charges": "+1/0", "above_valence_band_eV": null, "below_conduction_band_eV": null}], "formation_energy_with_fermi_level_at_valence_band_top_eV": {"+1": -2.17, "0": null}, "formation_energy_with_fermi_level_in_mid_gap_eV": 1.11, "growth_for_these_energies": {"favours_the_defect": "most", "chemical_potentials_from_elements_at_0_K_eV": {"Cl": -2.41, "O": -5.48}, "in_equilibrium_with": ["elemental Al", "solid AlOCl from the Materials Project"]}, "unpaired_electrons": {"+1": 0, "0": 1}}, "structure": {"cell": {"a": 11.809, "b": 2.91, "c": 5.62, "beta": 104.05}, "sites": [["Al", "4i", 0.0904, 0, 0.2957], ["Al", "4i", 0.342, 0, 0.1828], ["O", "4i", 0.1606, 0, 0.6089], ["O", "4i", 0.1735, 0, 0.067], ["O", "4i", 0.4952, 0, 0.7573]], "relaxed_in": "r²SCAN", "starting_structure": "a measured one from the Crystallography Open Database"}, "ground_state": {"method": "r²SCAN", "program": "our DFT code", "energy_above_hull_meV_per_atom": 21, "magnetic_order": "none"}, "notes_on_the_results": {"notes": ["Charges from +1 to −1 were calculated, in a supercell of 100 atoms whose images lie 10.2 Å apart. There, at one mean-value k-point, away from Γ, VASP relaxed 36 defect structures with PBEsol, and then, with r²SCAN, the best at each charge that the defect held. A relaxation stops, often at its first step in the second functional, once it is predicted to gain under 4 meV more in the first or 8 meV in the second, and that gain is counted. One that runs out of steps may have up to 50 meV left. The size correction (after Kumagai and Oba) uses a static permittivity of 8.0 to 8.5 by axis. Each of three sites of O had its own search through the charges. The numbers here are for the site O1, on which the defect costs least in r²SCAN, to within 0.05 eV, at a charge of 0.", "Aligned by the mean electrostatic potential, HSE06's valence-band top lies 0.91 eV below r²SCAN's, and its conduction-band bottom 0.09 eV above r²SCAN's, whose gap is 5.56 eV with the supercell's settings. Unless it is said below, a deep level stays put while those edges move, so its depth changes by that edge's shift.", "With r²SCAN, VASP also relaxed the states that are stable or nearly so in a larger supercell, of 190 atoms whose images lie 12.9 Å apart, and corrected them likewise. That changed their energies by −0.01 eV at +1 and −0.04 eV at 0 with the electron trapped. The results include those changes, while the structures, the relaxation that follows a capture and any other state's energy are the first cell's. Counting from the valence-band top, the first cell alone gave (+1/0) at 5.53 eV. Not all of that is settled.", "It isn't known whether the defect can turn negative.", "At a charge of +1, it has 3 Al at 2.23 to 2.30 Å, where O had 3 Al at 1.75 to 1.87 Å, and lies 0.4 Å off the site. At a charge of 0 the defect has the localised electron. 26% of its orbital is on one Al, with 48% in all on five O and 11% on another Al nearby. The first Al's 3 bonds to O, of 1.72 Å, lengthen by 0.04 Å, and its bond to Cl, of 2.23 Å, lengthens by 0.18 Å. The Al moves 0.24 Å relative to those neighbours.", "The following capture's numbers are only for information, and aren't settled, since the energy of one of its two charges isn't. At a charge of 0 the defect can capture a hole from the valence-band top, which frees 5.50 eV. The atoms then move, by 2.5 amu^½ Å in mass-weighted distance, and give 2.31 eV to phonons, so the emission peaks at 3.19 eV. Of that relaxation, 0.41 eV is the correction for the cell's size, mostly for the ions' polarisation beyond it. The motion and its forces are only those within the cell. By the forces that set off that motion, the phonons' mean energy is 76 meV, and so the Huang–Rhys factor is 30. That makes the band 0.99 eV wide at half its height in the cold, and 1.04 eV at 300 K. The two states' parabolas cross 1.1 eV up, which is the classical barrier to capture without light. Any error in HSE06's gap passes into these energies.", "At a charge of −1 the extra electrons spread widely from each of the search's usual starting structures that settled in PBEsol, whose conduction band lies too low. So four distorted starting structures were relaxed again at a k-point where that band lies 0.87 eV higher. The lowest structure that kept those electrons localised was relaxed in r²SCAN at the usual k-point, and kept them there too.", "The levels on the other sites are only for information, and are from r²SCAN's energies in the first supercell, counted from HSE06's valence-band top. On O2 it costs 0.51 eV more in mid-gap, and has (+1/0) shallow, about 0.077 eV from the conduction-band bottom by a hydrogen-like model. On O3 it costs 1.08 eV more in mid-gap, and has (+1/0) not settled. So a lower state on another site may have been missed.", "At a charge of 0 the electron is loosely trapped. In our tests such ones came out up to 1.1 eV deeper than in HSE06, so that charge's energy and levels aren't settled.", "These numbers aren't settled, and are only for information. With the Fermi level at the valence-band top, the formation energy came out at 3.33 eV at a charge of 0. A localised carrier's energy is from an orbital of the distorted cell without it, and moves with its band edge from r²SCAN to HSE06. Counted from the valence-band top, the runs put the level (+1/0) at 5.50 eV.", "With the Fermi level at the valence-band top, the formation energy is 11.14 eV at a charge of −1. By these runs that charge is never stable, and in a larger cell the defect may not keep it.", "Cl₂ and O₂ are taken as no richer than at 1000 K and 1 bar, and all else is at 0 K. With the Fermi level less than 2.17 eV above the valence-band top its energy is below zero, so it would form until it had pushed the Fermi level back.", "The remaining notes are on the crystal's structure and ground state.", "The crystal lies 21 meV per atom above another structure of this formula, a measured one (COD 2300448) in space group R-3c."]}, "run_times": {"this_property": ["Our DFT code, r²SCAN single point (10 atoms, 96 k-points): 4 s on 4 vCPUs (AMD EPYC 9R45).", "Our DFT code, HSE06 single point with band energies (10 atoms, 80 k-points, bands at 3 k-points): 26 s on 16 vCPUs (AMD EPYC).", "Our DFT code, r²SCAN single point with band energies (10 atoms, 200 k-points, bands at 4 k-points): 7 s on 4 vCPUs (AMD EPYC).", "Our DFT code, r²SCAN DFPT Γ-point phonons, permittivity and Born charges with their ground state (10 atoms, 96 k-points, further k-points of its own for the field's response): 26 s on 4 vCPUs (Intel Xeon 6975P-C).", "pydefect, finite-size charge corrections, 44 runs: 2 to 4 s each on 4 vCPUs, summing to 98 s.", "Its runs, timed or not, include those on the perfect crystal, and any on an element, but not those behind its hull of competing phases."]}}